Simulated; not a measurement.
{"title": "A matched pair for the selective deposition of Mo: MoCp₂H₂, with aniline as the inhibitor, on Mo(110) and on Si₃N₄", "precursor": "MoCp₂H₂ [bis(cyclopentadienyl)dihydridomolybdenum]", "inhibitor": "aniline", "co-reactant": "H₂ [hydrogen]", "series": ["Selective deposition: each precursor, after aniline, on two surfaces. The first is bare Mo(110), and the second is amorphous Si₃N₄ with 4.3 NH₂ and 4.3 NH per nm²", "Selective deposition: MoCp₂H₂ [bis(cyclopentadienyl)dihydridomolybdenum], after each inhibitor, on two surfaces. The first is bare Mo(110), and the second is amorphous Si₃N₄ with 4.3 NH₂ and 4.3 NH per nm²"], "method": "Plane-wave PAW DFT, on periodic slabs. Learned potentials quenched any glass and proposed the poses and paths, and r²SCAN+rVV10 refined the lowest, so it gives the structures, bond lengths and charges. The other functionals' energies are single points on those structures, with hybrids only where the slab has a gap. A lower pose or path may exist, and only a few sorts of first reaction were searched. On a layer those were up to three sorts at what is left of the surface, and one attack on the inhibitor.", "known_errors": "Such calculations failed our test of whether they predict a measured selectivity. A kinetic rule, which we fixed beforehand, turned their energies into a call of growth on one surface, on the other, or with no selectivity. It was right for 22 of 50 published cases (44%), where always saying “no selectivity” is right for 25. Of the 25 selective cases it got 6 and had 3 backwards, and it called 9 of the other 25 selective. Where all the functionals agreed it was right for 19 of 38. On 24 further cases it got 11, as does that same guess. This tests the slabs, the energies and that rule together, and says nothing of any one energy's accuracy. The simpler comparisons of rates that are given here weren't tested themselves, and neither they nor the methods' agreement should be read as a forecast of whether or where a film grows. Each surface is one small, ideal patch, which is taken to stay as it is. A rate is that of the most reactive site that was found, however scarce, so a face with few such sites can seem as reactive as one with many. Steps, grain boundaries, dirt, later reactions, the precursor's decomposition in the gas and the growth of nuclei are left out, so a ratio of first steps' rates isn't a film's selectivity. This method's transition states missed our check against measurements: r²SCAN+rVV10 put 18 of 19, mostly of small molecules on silicon and metals, lower against the gas than experiments do, and was off by 0.38 eV on average (76% of their mean size, or 3.7 decades in a rate at 250 °C), and rev-vdW-DF2 by 0.30 eV (59%). A second check judged r²SCAN+rVV10's mean errors by pass marks that we fixed beforehand. Its measurements are mostly of small molecules, and its desorptions mostly of weakly bound ones, near 200 K. The 55 free-energy barriers to desorption from metals were 22% off, mostly too high, which passes, but is no better than guessing one value for all (rev-vdW-DF2 was 30% off, mostly too low, and misses). Without Au and Ag r²SCAN+rVV10's error is 32%, which would miss. The 31 on bare oxides and graphite were 18% off, which passes (rev-vdW-DF2 was 29% off, and misses). The 20 prefactors of desorption were 1.5 decades off, mostly too high, which only just passes, but is no better than guessing one value for all. The 16 free-energy barriers to a first reaction on metals were 26% off, mostly too low, which misses (rev-vdW-DF2 was 26% off, mostly too low, and misses). The 14 free-energy barriers to a layer's decomposition on metals were 51% off, mostly too high, which misses, and is no better than guessing one value for all (rev-vdW-DF2 was 50% off, and misses). The worst was four times too high, in a perfect layer that left its fragments no free site, and 3 more layers gave no value. The 10 chances that a precursor reacts at a collision were 4.2 decades off, too high in 8, which misses, and is no better than guessing one value for all (rev-vdW-DF2 was 4.0 decades off, too high in 8, and misses). About half of those references are our estimates from the dose that saturates a face, whereas the calculation is for its best site. The 12 chances that H₂ or CH₄ reacts at a collision with a metal were 1.6 decades off, too high in 12, which passes (rev-vdW-DF2 was 1.0 decades off, too high in 10, and passes). The 43 full layers' densities were 27% off, which misses. On metals the outcome was right for 42 of 43 molecules that react on heating, and 18 of 27 that leave whole, which misses. Another 5 of its slowest cases hadn't ended. No rate was checked for a precursor of Mo, Ru or Hf, on a native oxide, or for any precursor on a layer. The Si₃N₄ slab isn't in its lowest form. The values here count from the slab as it was prepared, unless they say otherwise.", "definitions": "Energies are electronic ones, in eV, with no zero-point term. A binding energy, a top and a reaction energy count from the surface and the molecule apart, and are negative where they lie lower. A reaction's top is its highest saddle, or what stands in for one, and its products may lie higher still. Its barrier is that top above the whole molecule's bound state, as it's given. No barrier was searched between that state and the gas or a path's start, so the desorption barrier is taken as the binding's size. A reaction's values are those of the site where its path was followed, and its product may lie lower at another. A table of the fastest reaction's rates takes each method's own fastest at each temperature. But on a layer each reaction's way in from the gas was followed too, and gives the top where it's the harder step. A layer's loss counts from the intact layer, with any co-reactant apart. It's that of one of the better-held molecules, so a weaker one may go sooner, and the last ones later. A method that has no value for it is given r²SCAN+rVV10's in the fates. Those and the uptakes are a freshly dosed layer's, before any co-reactant. A star marks what is bound to the surface, and ·H a molecule or ligand that has taken up a hydrogen.", "rates": {"about": "Rates are by transition-state theory, from each named method's energies on r²SCAN+rVV10's structures, with a value for each temperature. The spread is the range of the methods' logarithms. rev-vdW-DF2 and optB88-vdW are close kin, so their agreement shows little. Gases are ideal, with their translation, rigid rotation, symmetry number and spin. Calculated vibrations are r²SCAN+rVV10's harmonic ones, of the whole molecule and of the surface's light atoms that it engages. A small imaginary one counts as real, and any under 50 cm⁻¹ is raised to that. Estimated vibrations come from a rule of ours, which turns a gas's rigid motions into soft vibrations and is fitted to calculated ones, so their prefactors are only typical ones. On 919 calculated states, most of them outside that fit, it misses the free energy's thermal part by 12% on average (about 13-fold in a rate at 280 °C), and by far more with bulky ligands, so it's shifted to match a like calculated state where there is one. For a bulky precursor that is bonded or reacting on an insulator's layer, that shift instead comes from fits of ours to how tightly its structure is held, made on about 4,000 calculated states. With each face left out in turn, they miss those states' thermal part by 5% on average (about threefold in a rate at 250 °C). They're less sure in the most crowded states, and at a top that is no saddle. On a conductor's layer the same fits are used, and are less sure, since they were made on insulators. They're corrected there by half of their mean miss on the clean face, for that precursor or else for others. Every site is taken to cover 0.2 nm², to match the calculated one, to ignore its neighbours and to trap each molecule that strikes it while it's empty. Desorption follows from that by detailed balance. “At once” marks a constant over kT/h, about 10¹³ s⁻¹, where this theory fails and no spread is given. A reaction's rate is how fast an unreacted site is converted for good, if that were its only reaction. A product can fall back until its by-product leaves, or until a further step uses it up, which is assumed to take a second. Only the time that a site spends unreacted is counted, so a rate can exceed that step's. A layer's group that leaves as a molecule counts as lost only once it's in the gas. An H atom that splits off an arriving molecule on a metal is assumed not to return. The rate includes the wait for a molecule, so it can't exceed the collisions, and methods that all reach that limit may still differ on the barrier. Tunnelling, other conformers and a weakly bound molecule's free gliding are left out, so the spread isn't the whole error. These are single steps on an ideal face, and not rates of growth.", "celsius": [150, 250, 350], "pressures_Pa": {"precursor": 10, "inhibitor": 100, "co-reactant": 100}}, "surfaces": {"Mo(110)": {"is": "bare Mo(110)", "work_function_eV": {"r²SCAN+rVV10": 4.74}}, "Si₃N₄": {"is": "amorphous Si₃N₄ with 4.3 NH₂ and 4.3 NH per nm²", "note": "This is one patch of 1.2 nm² of one glass, whose sites differ from each other and from other patches'. Its top has tetrahedra that share an edge, which may be unusually reactive.", "slab's_band_edges_from_the_vacuum_eV": {"r²SCAN+rVV10": {"highest_filled": -4.53, "lowest_empty": -0.76}, "HSE06-D3(BJ)": {"highest_filled": -5.15, "lowest_empty": -0.75}}}}, "precursor_on_the_clean_surfaces": {"Mo(110)": {"doubts": ["Some of these results are doubtful; see the notes after them."], "whole_molecule": {"held_by": "4 bonds between its Mo and the face's Mo, 7 bonds between its C and the face's Mo and 2 bonds between its H and the face's Mo", "shortest_distances_Å": {"its Mo to the face's Mo": 2.64, "its C to the face's Mo": 2.18, "its H to the face's Mo": 1.93}, "its_most_stretched_bond": "Mo–C, by 85%", "bader_charge_of_the_bound_molecule_e": -1.65, "binding_energy_eV": {"r²SCAN+rVV10": -3.6, "rev-vdW-DF2": -3.22, "optB88-vdW": -3.04, "spread": "0.56 eV (16%)"}, "vibrations": "calculated", "desorption": {"log10_prefactor_per_second_at_250_C": 18.3, "log10_rate_constant_per_second": {"r²SCAN+rVV10": [-25.8, -17.3, -11.6], "rev-vdW-DF2": [-21.2, -13.6, -8.5], "optB88-vdW": [-19.2, -12.0, -7.1], "spread": [6.6, 5.3, 4.5]}}}, "fastest_reaction_by_r²SCAN+rVV10_at_250_C": {"equation": "MoCp₂H₂ → MoH(C₅H₅)₂* + H*", "doubts": ["Some of these results are doubtful; see the notes after them."], "sort": "scission of its Mo–H bond", "lengths_at_its_top_Å": {"Mo–H, parting": 1.85}, "bader_charge_of_the_gas's_atoms_at_its_end_e": -1.76, "reaction_energy_eV": {"r²SCAN+rVV10": -4.38, "rev-vdW-DF2": -3.92, "optB88-vdW": -3.73, "spread": "0.65 eV (15%)"}, "vibrations": "calculated", "log10_prefactor_per_second_at_250_C": 12.9, "notes_on_the_results": {"doubts": ["Another proposed path, which might be lower, came to nothing in DFT.", "Its saddle is very loose, or another motion's."]}}, "other_reactions": [{"equation": "MoCp₂H₂ → C₁₀H₁₁Mo* + H*, by C–H scission", "r²SCAN+rVV10": {"reaction_energy_eV": -3.77}}], "notes_on_the_results": {"doubts": ["The bound molecule has a bond far longer than in the gas (Mo–C, by 85%), so it's only loosely called whole. Its binding, and the barriers that count from it, are those of a molecule that has already opened or partly come apart."]}}, "Si₃N₄": {"cell": "1.16 nm², 105 atoms before the gas, 1×1 k-points and 510 eV", "whole_molecule": {"held_by": "1 dihydrogen bond between its H and the face's H", "shortest_distances_Å": {"its H to the face's H": 1.98}, "bader_charge_of_the_bound_molecule_e": 0.03, "binding_energy_eV": {"r²SCAN+rVV10": -0.87, "rev-vdW-DF2": -0.76, "optB88-vdW": -0.96, "HSE06-D3(BJ)": -0.99, "ωB97M-V": -0.96, "spread": "0.23 eV (26%)"}, "vibrations": "calculated", "desorption": {"log10_prefactor_per_second_at_250_C": 17.2, "log10_rate_constant_per_second": {"r²SCAN+rVV10": [8.2, 9.9, 11.1], "rev-vdW-DF2": [9.5, 11.0, 11.9], "optB88-vdW": [7.1, 9.1, 10.4], "HSE06-D3(BJ)": [6.7, 8.7, 10.1], "ωB97M-V": [7.1, 9.1, 10.3], "spread": [2.8, 2.3, 1.8]}}}, "fastest_reaction_by_r²SCAN+rVV10_at_250_C": {"equation": "N–H* + MoCp₂H₂ → N–MoH₂(C₅H₅)* + CpH", "sort": "exchange of its C₅H₅ with the face's N–H", "lengths_at_its_top_Å": {"N–H, parting": 1.36, "H–C, forming": 1.33, "Mo–N, forming": 2.17}, "reaction_energy_with_the_by_product_in_the_gas_eV": {"r²SCAN+rVV10": 1.8, "rev-vdW-DF2": 1.73, "optB88-vdW": 1.5, "HSE06-D3(BJ)": 1.7, "ωB97M-V": 1.82, "spread": "0.32 eV (18%)"}, "the_same_with_the_product_settled_to_a_lower_form_which_the_rates_do_not_use_eV": {"r²SCAN+rVV10": 1.36, "rev-vdW-DF2": 1.35, "optB88-vdW": 1.15, "HSE06-D3(BJ)": 1.21, "ωB97M-V": 1.31, "spread": "0.21 eV (15%)"}, "desorption_barrier_of_the_by_product_eV": {"r²SCAN+rVV10": 1.24, "rev-vdW-DF2": 1.16, "optB88-vdW": 1.24, "HSE06-D3(BJ)": 1.14, "ωB97M-V": 1.03, "spread": "0.21 eV (17%)"}, "vibrations": "calculated", "log10_prefactor_per_second_at_250_C": 11.7}, "other_reactions": [{"equation": "N–H* + MoCp₂H₂ → N–MoH(C₅H₅)₂* + H₂", "r²SCAN+rVV10": {"reaction_energy_with_the_by_product_in_the_gas_eV": -0.03}}]}}, "inhibitor_on_the_clean_surfaces": {"Mo(110)": {"whole_molecule": {"held_by": "10 bonds between its C and the face's Mo and 1 bond between its N and the face's Mo", "shortest_distances_Å": {"its C to the face's Mo": 2.2, "its N to the face's Mo": 2.3}, "its_most_stretched_bond": "C–C, by 5%", "bader_charge_of_the_bound_molecule_e": -0.97, "binding_energy_eV": {"r²SCAN+rVV10": -3.47, "rev-vdW-DF2": -3.16, "optB88-vdW": -2.94, "spread": "0.53 eV (15%)"}, "vibrations": "calculated", "desorption": {"log10_prefactor_per_second_at_250_C": 19.2, "log10_rate_constant_per_second": {"r²SCAN+rVV10": [-22.3, -14.3, -9.0], "rev-vdW-DF2": [-18.6, -11.3, -6.4], "optB88-vdW": [-16.0, -9.2, -4.7], "spread": [6.3, 5.1, 4.3]}}}, "fastest_reaction_by_r²SCAN+rVV10_at_250_C": {"equation": "aniline → NHPh* + H*, by N–H scission", "doubts": ["Some of these results are doubtful; see the notes after them."], "sort": "scission of its N–H bond", "lengths_at_its_top_Å": {"N–H, parting": 1.4}, "bader_charge_of_the_gas's_atoms_at_its_end_e": -1.69, "vibrations": "calculated", "log10_prefactor_per_second_at_250_C": 13.4, "notes_on_the_results": {"doubts": ["By r²SCAN+rVV10 at 250 °C its H could return within a second, so its rate holds only if that H is carried off.", "Its reaction energy is that of a lower form of the product, to which no way was calculated."]}}, "other_reactions": [{"equation": "aniline → C₆H₆N* + H*, by C–H scission"}]}, "Si₃N₄": {"cell": "1.16 nm², 105 atoms before the gas, 1×1 k-points and 510 eV", "whole_molecule": {"held_by": "1 hydrogen bond between its H and the face's N", "shortest_distances_Å": {"its H to the face's N": 2.11}, "bader_charge_of_the_bound_molecule_e": -0.02, "binding_energy_eV": {"r²SCAN+rVV10": -0.89, "rev-vdW-DF2": -0.82, "optB88-vdW": -0.97, "HSE06-D3(BJ)": -0.98, "ωB97M-V": -0.91, "spread": "0.16 eV (18%)"}, "vibrations": "calculated", "desorption": {"log10_prefactor_per_second_at_250_C": 17.1, "log10_rate_constant_per_second": {"r²SCAN+rVV10": [7.8, 9.6, 10.8], "rev-vdW-DF2": [8.7, 10.3, 11.4], "optB88-vdW": [6.8, 8.8, 10.1], "HSE06-D3(BJ)": [6.8, 8.8, 10.1], "ωB97M-V": [7.6, 9.4, 10.7], "spread": [1.9, 1.5, 1.3]}}}, "fastest_reaction_by_r²SCAN+rVV10_at_250_C": {"equation": "aniline → NHPh* + H*, by N–H scission, opening one of the face's Si–N bonds", "sort": "scission of its N–H bond", "lengths_at_its_top_Å": {"N–H, parting": 1.36, "N–Si, parting": 1.89, "H–N, forming": 1.26, "N–Si, forming": 2.05}, "bader_charge_of_the_gas's_atoms_at_its_end_e": -0.46, "vibrations": "calculated", "log10_prefactor_per_second_at_250_C": 11.9}, "other_reactions": [{"equation": "NH₂* + aniline → NHPh* + NH₃", "r²SCAN+rVV10": {"reaction_energy_with_the_by_product_in_the_gas_eV": -0.27}}]}}, "inhibitor_layers": {"Mo(110)": {"form": "a layer of C₆H₆N from aniline, held by N–Mo and C–Mo bonds (aniline → C₆H₆N* + ½ H₂)", "molecules_in_the_cell": 4, "molecules_per_nm2": 2.6, "height_Å": 2.8, "bonds_to_the_face": {"N–Mo": {"for_each_molecule": 2.2, "mean_Å": 2.29}, "C–Mo": {"for_each_molecule": 9.5, "mean_Å": 2.43}}, "share_of_the_face_hidden_from_above": 0.93, "widest_opening_from_above_Å": 1.1, "widest_opening_with_one_missing_Å": 4.7, "energy_of_adding_the_first_eV": {"r²SCAN+rVV10": -3.3, "rev-vdW-DF2": -3.06, "optB88-vdW": -2.84, "spread": "0.46 eV (14%)"}, "loss_by_H₂": {"equation": "C₆H₆N* + H₂ → aniline + H*", "doubts": ["Some of these results are doubtful; see the notes after them."], "note": "In r²SCAN+rVV10 its top is crossed far faster than this, and the rate is set by the escape of what leaves.", "reaction_energy_with_the_by_product_adsorbed_eV": {"r²SCAN+rVV10": -0.27, "rev-vdW-DF2": -0.11, "optB88-vdW": -0.04, "spread": "0.23 eV (85%)"}, "reaction_energy_with_the_by_product_in_the_gas_eV": {"r²SCAN+rVV10": 2.42, "rev-vdW-DF2": 2.2, "optB88-vdW": 2.02, "spread": "0.40 eV (17%)"}, "the_same_with_the_product_settled_to_a_lower_form_which_the_rates_do_not_use_eV": {"r²SCAN+rVV10": 2.03, "rev-vdW-DF2": 1.83, "optB88-vdW": 1.66, "spread": "0.37 eV (18%)"}, "vibrations": "calculated", "notes_on_the_results": {"doubts": ["A stretch of its way has no located saddle, and a higher one may lie there.", "One of its bonds parts where no saddle was located, so its saddle is that of another stage.", "The layer is crowded, in that its weakest molecule gains 0.5 eV less than a lone one in r²SCAN+rVV10. Any one molecule's loss can relieve that, so a fast loss may only thin the layer."]}}}, "Si₃N₄": {"no_layer": "No layer was built, since by r²SCAN+rVV10 the whole molecule leaves within a second even at 100 °C, and no reaction that was found would leave a lasting product within an hour at 1 kPa and up to 400 °C."}}, "precursor_on_a_layer_with_one_molecule_missing": {"Mo(110)": {"cell": "1.54 nm², with 127 atoms in the slab and its layer, 2×2 k-points and a cutoff of 510 eV", "not_searched": ["No further reaction was searched, since in the learned potential the precursor reacts freely with the face itself."], "whole_molecule": {"held_by": "bonding of its Mo to the face's Mo and bonding of its H to the face's Mo", "shortest_distances_Å": {"its H to the face's Mo": 1.87, "its Mo to the face's Mo": 2.71}, "height_of_its_Mo_above_the_undisturbed_layer's_highest_heavy_atom_Å": 0.0, "bader_charge_of_the_bound_molecule_e": -0.89, "binding_energy_eV": {"r²SCAN+rVV10": -2.22, "rev-vdW-DF2": -1.93, "optB88-vdW": -2.09, "spread": "0.29 eV (13%)"}, "vibrations": "estimated", "desorption": {"log10_prefactor_per_second_at_250_C": 16.5, "log10_rate_constant_per_second": {"r²SCAN+rVV10": [-10.0, -4.9, -1.5], "rev-vdW-DF2": [-6.6, -2.2, 0.8], "optB88-vdW": [-8.4, -3.6, -0.4], "spread": [3.4, 2.7, 2.3]}}}, "fastest_reaction_by_r²SCAN+rVV10_at_250_C": {"equation": "MoCp₂H₂ → MoH(C₅H₅)₂* + H*", "doubts": ["Some of these results are doubtful; see the notes after them."], "sort": "scission of its Mo–H bond", "lengths_at_its_top_Å": {"Mo–H, parting": 2.29}, "reaction_energy_eV": {"r²SCAN+rVV10": -2.59, "rev-vdW-DF2": -2.19, "optB88-vdW": -2.04, "spread": "0.55 eV (21%)"}, "vibrations": "estimated", "log10_prefactor_per_second_at_250_C": 9.8, "notes_on_the_results": {"doubts": ["By r²SCAN+rVV10 at 250 °C its H could return within a second, so its rate holds only if that H is carried off."]}}}}, "comparison": {"about": "These are calculated steps on ideal slabs, and no forecast of whether or where a film grows, even where the methods agree. A rule that we built on such steps called 22 of 50 published cases of selective deposition rightly (44%), where always saying “no selectivity” gets 25. What follows comes from the same states as the rates above. The precursor's uptake is how often an empty site gains it for at least a second. Where the bound molecule stays that long, every collision is assumed to count, less any that a calculated saddle before that state turns back. Otherwise it's the collisions times the chance of its likeliest reaction that leaves its central atom there. It has a range where a product can fall back or carry that atom off, or where the whole molecule, if it ignored its neighbours, would fill most sites but leaves within a second, as the further step that uses that state up takes a second or no time. Where r²SCAN+rVV10 has a by-product leave within that second, its calculated exit is the further step, and gives no range. By our own criterion the inhibitor stays where a lone molecule takes the layer's form within 100 s at 100 Pa, and then can't return to the gas within a second. A form that loses an H to a metal, or an acidic one to a bare metallic nitride's N or a metal's adsorbed O (whose hop to the metal is assumed), stays instead unless it's over 0.2 eV uphill in free energy, with that H adsorbed or gone as H₂ at 0.1 Pa, and always where we lack the H's energy. The layer is then taken to be complete, unless heat removes one of its molecules, or takes one over the top of a scission on a metal (other than a β hydrogen's), within a second, which may only thin it, and the precursor then has no rate. Nor has it where a form that wouldn't last crosses such a top, or loses one of two fragments other than H, sooner than it returns to the gas. Otherwise, where no form stays the surface is taken to be clean, though a few molecules may still break there, and where only another form does, whose layer wasn't calculated, the precursor has no rate. A layer is full by our own cut-off on what a further molecule gains, and a missing molecule's site is as it was before the inhibitor came. Further bonds, cross-links and reactions of a molecule's leftover ligands are left out, and only a few sorts of loss were searched. A form that has given off a by-product is assumed not to return, though on a hydroxylated oxide it might, by taking a neighbouring OH's proton.", "the_inhibitor's_fate": {"Mo(110)": {"note": "These leave out its decomposition, which has no calculated rate.", "r²SCAN+rVV10": ["stays unless it decomposes", "stays unless it decomposes", "stays unless it decomposes"], "rev-vdW-DF2": ["stays unless it decomposes", "stays unless it decomposes", "stays unless it decomposes"], "optB88-vdW": ["stays unless it decomposes", "stays unless it decomposes", "stays unless it decomposes"]}, "Si₃N₄": {"r²SCAN+rVV10": ["reacts too slowly to stay", "reacts too slowly to stay", "reacts too slowly to stay"], "rev-vdW-DF2": ["reacts too slowly to stay", "reacts too slowly to stay", "reacts too slowly to stay"], "optB88-vdW": ["reacts too slowly to stay", "reacts too slowly to stay", "reacts too slowly to stay"], "HSE06-D3(BJ)": ["reacts too slowly to stay", "reacts too slowly to stay", "reacts too slowly to stay"], "ωB97M-V": ["reacts too slowly to stay", "reacts too slowly to stay", "reacts too slowly to stay"]}}, "log10_of_the_precursor's_uptake_on_Mo(110)_over_that_on_Si₃N₄": {"without the inhibitor": {"r²SCAN+rVV10": [21.8, 18.7, 16.6], "rev-vdW-DF2": [21.3, 18.3, 16.2], "optB88-vdW": [18.5, 16.1, 14.3], "spread": [3.3, 2.6, 2.3]}}, "at_250_C": {"the inhibitor": "By r²SCAN+rVV10, on Mo(110) the inhibitor stays unless it decomposes, and on Si₃N₄ it reacts too slowly to stay. On Mo(110) no rate is given for the layer's loss by heat. The film's own surface is like Mo(110), so in this model further doses of the inhibitor would fare on the film as they do there.", "without the inhibitor": "By r²SCAN+rVV10, on Mo(110) the precursor binds by 3.6 eV and stays, and is assumed to be taken up at every collision, which is an upper limit, as any barrier on its way in is left out. On Mo(110) its bound state already has a bond far longer than in the gas, and so is partly reacted. On Si₃N₄ the precursor is taken up by reacting (N–H* + MoCp₂H₂ → N–MoH₂(C₅H₅)* + CpH), at under 10^-10 s⁻¹. Its calculated uptake is at least tenfold faster on Mo(110) by all 3 methods."}}, "run_times": {"about": "Measured hours of all the calculations that this pair draws on, most of which other records share. A card is a GPU.", "programs": ["dft", "dft", "PET-MAD-S 1.6.0", "simple-dftd3 1.7"], "r²SCAN+rVV10": {"core_hours": 1381.56, "card_hours": 1.13}, "rev-vdW-DF2": {"core_hours": 152.61}, "optB88-vdW": {"core_hours": 128.26}, "HSE06-D3(BJ)": {"core_hours": 15.31, "card_hours": 0.05}, "ωB97M-V": {"core_hours": 61.62, "card_hours": 0.08}, "searches, and other runs": {"core_hours": 436.63, "card_hours": 0.24}}}